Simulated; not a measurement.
{"formula": "Ti2SbP", "space_group": "P6_3/mmc", "property": "electron–phonon coupling and superconductivity", "method": {"name": "Harmonic phonons and their coupling to the electrons by linear response in PBEsol, with spin–orbit coupling, and then the isotropic Eliashberg equations, with an assumed μ* of 0.13, the conventional value (arXiv:cond-mat/9604124), which we take at the phonons' root mean square energy", "program": "dft", "known_error": "In our tests on 11 heavy superconductors it gave 0.4 to 3.4 times the measured transition temperatures, and typically 0.8 times."}, "notes": ["The mesh of phonons stands for a supercell 12 Å wide. The electrons' smearing of 0.4 eV, with which the phonons were calculated, can hide a weak charge-density wave. For the sums over the Fermi surface, the phonons and their coupling were interpolated onto a much denser mesh.", "A transition temperature of zero means that none was found down to 0.1 K.", "It's in PBEsol since the DFT code's linear response in r²SCAN doesn't take spin–orbit coupling."], "caution": "Some of these results are doubtful; see the notes after them.", "structure": {"cell": {"a": 3.64, "c": 12.566}, "sites": [["Ti", "4f", "1/3", "2/3", 0.6006], ["Sb", "2c", "1/3", "2/3", 0.25], ["P", "2a", 0, 0, 0]], "relaxed_in": "r²SCAN", "starting_structure": "a calculated one from the Materials Project"}, "values": {"electron_phonon_coupling_lambda": 0.13, "lambda_by_the_element_that_moves": {"Ti": 0.08, "Sb": 0.03, "P": 0.02}, "three_lowest_branches_share_of_lambda_percent": 12, "most_strongly_coupled_share_of_the_zone_that_gives_half_of_lambda_percent": 35, "superconducting_temperature_K": 0.0, "superconducting_temperature_at_other_mu_star_K": {"0.10": 0, "0.16": 0}, "superconducting_temperature_anisotropic_K": 0.0, "sommerfeld_coefficient_with_phonon_enhancement_mJ_per_K2_per_mol_of_formula_units": 3.2, "states_of_both_spins_at_fermi_level_per_eV_per_atom": 0.3, "plasma_energy_eV": 2.1, "root_mean_square_fermi_speed_1e6_m_per_s": 0.32, "coupling_weighted_logarithmic_mean_phonon_energy_meV": 25, "coupling_weighted_root_mean_square_phonon_energy_meV": 31, "lambda_times_mean_square_phonon_energy_meV2": 120, "phonon_energy_below_which_half_of_lambda_lies_meV": 29, "highest_phonon_energy_meV": 52}, "ground_state": {"method": "r²SCAN", "program": "dft", "energy_above_hull_meV_per_atom": 0, "magnetic_order": "none"}, "notes_on_the_results": {"notes": ["The values aren't for the structure given, but for the one to which it relaxes again in PBEsol without spin–orbit coupling, where its volume is 3.1% smaller.", "The density of states is averaged over much less than 0.1 eV, and a mean over that range differs from it.", "With an eighth of the points on the mesh for the Fermi surface, λ comes out 7% higher. That is usually mostly the coarser mesh's own error, and no error bar. The full mesh's density of states is within 3% of the converged one. The phonons' own mesh wasn't refined. At q = (0, 0, 0.5) and q = (0.5, 0, 0.5) in the reciprocal axes of the cell that is given, where a distortion would double the primitive cell, the phonons are merely interpolated, so an instability there could be missed."]}, "run_times": {"this_property": ["PBEsol single point, 2 runs (8 atoms): 5 s (98 k-points) and 12 s (784 k-points) on 4 vCPUs (AMD EPYC).", "PBEsol relaxation (8 atoms, 300 k-points, 5 steps): 12 s on 4 vCPUs (AMD EPYC).", "PBEsol+SOC DFPT electron–phonon coupling with its ground state, Boltzmann resistivity and Eliashberg equations (8 atoms, 432 k-points, 16-point q-mesh, 8,192-point fine k- and q-mesh): 2.3 h on 60 vCPUs (Intel Xeon).", "Together these used 138 vCPU-hours."]}}